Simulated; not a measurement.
{"formula": "Cs2LiAgSe2", "space_group": "Ibam", "property": "refractive index and optical absorption", "method": {"name": "r²SCAN+rVV10 by independent particles, moved to HSE06's gap, without excitons, local fields, phonons or spin–orbit coupling", "program": "dft", "known_error": "In our tests on 54 crystals with direct gaps over 1.2 eV, it missed the refractive index measured below the gap by 3% on average, while Abbe numbers were about a quarter too high, and absorption near the edge was often only half the measured."}, "notes": ["The onsets share the error of HSE06's gap. In our tests on 80 compounds of Cu or Ag, HSE06 missed the measured gap by 0.35 eV on average, and was usually too narrow.", "The remaining notes are on the crystal's structure and ground state.", "r²SCAN+rVV10 puts Cu's and Ag's filled d levels too high, so such a compound's gap is typically 0.6 to 1.1 eV too narrow, and can close."], "caution": "Some of these results are doubtful; see the notes after them.", "values": {"refractive_index_at_long_wavelengths": 2.23, "electronic_permittivity": 4.96, "refractive_index_at_589_nm": 2.38, "refractive_index_at_589_nm_by_polarisation": {"along a": 2.41, "along b": 2.33, "along c": 2.41}, "birefringence_at_long_wavelengths": 0.051, "birefringence_at_589_nm": 0.079, "abbe_number": null, "onset_of_direct_absorption_at_1_per_μm_eV": 2.64, "onset_above_band_gap_eV": 0.17, "onset_of_direct_absorption_at_10_per_μm_eV": 3.58, "direct_absorption_at_589_nm_per_μm": 0, "efficiency_of_an_ideal_solar_cell_0.5_μm_thick_by_direct_absorption_percent": 9.5}, "structure": {"cell": {"a": 6.593, "b": 16.086, "c": 6.569}, "sites": [["Cs", "8j", 0.2385, 0.3268, 0], ["Li", "4a", 0, 0, 0.25], ["Ag", "4b", 0.5, 0, 0.25], ["Se", "8j", 0.2363, 0.0885, 0]], "relaxed_in": "r²SCAN+rVV10", "starting_structure": "a calculated one from the Alexandria database"}, "ground_state": {"method": "r²SCAN+rVV10", "program": "dft", "energy_above_hull_meV_per_atom": 3, "magnetic_order": "none"}, "notes_on_the_results": {"notes": ["Every transition is moved up by 0.45 eV, which makes the least direct gap 2.54 eV, as in HSE06. The band gap in HSE06 is 2.47 eV, and without phonons nothing is absorbed between the two.", "The transition across r²SCAN+rVV10's least direct gap, at Γ, is allowed: its Kane energy 2|p|²/m is 1.65 eV, as a mean over polarisations (0.00 along a, 0.00 along b and 5.0 along c). Another strong transition lies only 0.09 eV higher, and isn't counted.", "Some polarisation reaches 1 per μm at 2.57 eV, and at 2.86 eV all of them do, a spread of 0.30 eV. By axis, it is first reached at 2.65 eV along a, 2.86 eV along b and 2.57 eV along c.", "Up to 10 eV, the mean ε₂, smoothed by 0.1 eV, has peaks of 5.6 at 4.7 eV and 7.0 at 6.1 eV.", "The mean index rises by 0.1856 from 656 to 486 nm, for an Abbe number of 7.5, which doesn't count, since the crystal absorbs at or near those wavelengths.", "Sunlight (AM1.5G) offers 6.6 mA/cm² above the band gap of 2.47 eV, of which a film 500 nm thick on a mirror, with no reflection at its front, absorbs 4.8 by direct transitions. With only the radiative loss of a perfect absorber with that gap, a film's efficiency would be 9.5%.", "Spin–orbit coupling, which is left out, narrows the band gap by 0.06 eV, and may move the onsets by as much."]}, "run_times": {"this_property": ["HSE06 single point with band energies (12 atoms, 32 k-points, bands at 2 k-points): 27 s on 16 vCPUs (Intel Xeon).", "r²SCAN+rVV10 single point with independent-particle optics (12 atoms, 72 k-points, 36-point k-mesh for the optics, 134 bands, k·p interpolation between the k-points): 2.0 min on 4 vCPUs (Intel Xeon).", "r²SCAN+rVV10 single point with independent-particle optics (12 atoms, 72 k-points, 1 k-point for the optics, 23 empty bands): 47 s on 4 vCPUs (Intel Xeon).", "Together these used 18 vCPU-minutes."]}}